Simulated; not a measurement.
{"formula": "SrZnCl4", "space_group": "I4_1/a", "property": "dielectric response", "method": {"name": "r²SCAN perturbation theory for the field, and r²SCAN+rVV10 finite displacements for the vibrations, at 0 K", "program": "dft", "known_error": "In our tests against measurements, in r²SCAN, electronic permittivities of main-group and closed-shell compounds were typically 4% too high (65 crystals), and static ones under 20 were 4% off (85, mostly measured at room temperature)."}, "notes": ["The indices and the reflectance, at normal incidence, hold well below the gap and above the vibrations, and the polarisability is by Clausius and Mossotti's relation. A single permittivity is a mean over directions, and the single index and the reflectance follow from the mean electronic permittivity. The principal indices are listed lowest first, and the birefringence is their spread.", "Tensors have x along a and y in the plane of a and b, and a Born tensor is that of the atom at its site's listed position, with a row for each direction of the field.", "The listed frequencies are harmonic, at Γ and transverse, with each degenerate set given once. Stability away from Γ wasn't calculated.", "The remaining notes are on the crystal's structure and ground state.", "The gap of a halide in r²SCAN+rVV10 is typically 25 to 35% too narrow, by our tests."], "caution": "The crystal's structure or ground state is in some doubt; see the notes after the results.", "structure": {"origin_choice": 2, "cell": {"a": 6.468, "c": 14.276}, "sites": [["Sr", "4a", 0, 0.25, 0.125], ["Zn", "4b", 0, 0.25, 0.625], ["Cl", "16f", 0.1572, 0.0078, 0.2927]], "relaxed_in": "r²SCAN+rVV10", "starting_structure": "a calculated one from the Materials Project"}, "values": {"static_permittivity": 7.98, "electronic_permittivity": 3.03, "ionic_permittivity": 4.95, "refractive_index": 1.74, "principal_refractive_indices": [1.726, 1.746, 1.746], "birefringence": 0.021, "reflectance_below_the_gap": 0.073, "electronic_polarisability_Å3_per_formula_unit": 14.4, "static_permittivity_tensor": [[8.59, 0, 0], [0, 8.59, 0], [0, 0, 6.76]], "electronic_permittivity_tensor": [[3.05, 0, 0], [0, 3.05, 0], [0, 0, 2.98]], "born_charges_e": [{"site": "Sr", "mean": 2.57, "tensor": [[2.53, 0.04, 0], [-0.04, 2.53, 0], [0, 0, 2.64]]}, {"site": "Zn", "mean": 2.1, "tensor": [[2.18, -0.03, 0], [0.03, 2.18, 0], [0, 0, 1.94]]}, {"site": "Cl", "mean": -1.17, "tensor": [[-1.08, -0.35, -0.03], [-0.34, -1.28, 0.33], [0, 0.39, -1.14]]}], "infrared_active_frequencies_cm-1": [64, 96, 109, 130, 164, 192, 256, 276], "permittivity_that_each_adds": [2.26, 0.05, 0.62, 0.05, 0.89, 0.48, 0.12, 0.49], "other_optical_frequencies_cm-1": [66, 67, 91, 103, 110, 118, 129, 139, 147, 182, 185, 198, 274, 285, 290, 293], "highest_polar_longitudinal_frequency_cm-1": 315}, "ground_state": {"method": "r²SCAN+rVV10", "program": "dft", "energy_above_hull_meV_per_atom": 0, "magnetic_order": "none"}, "notes_on_the_results": {"notes": ["Of the 4.95 that the ions add to the mean permittivity, 2.26 comes from the vibration at 64 cm⁻¹ (kinetic energy 84% Cl and 11% Sr), 0.89 from that at 164 cm⁻¹ (74% Cl and 26% Sr) and 0.62 from that at 109 cm⁻¹ (51% Cl and 46% Sr). The polar vibrations' mean frequency, weighted by what each adds and taken over inverse squares, is 86 cm⁻¹.", "The lowest optical vibration's kinetic energy is 84% Cl and 11% Sr, and the highest one's 74% Cl and 26% Zn.", "The structure's symmetry forbids piezoelectricity.", "The remaining notes are on the crystal's structure and ground state.", "Only estimates put some other structures of this formula higher, so one may still be lower. They rest partly on a stored DFT result in the DFT code's r²SCAN, shifted by a fit to the scale of the DFT code's r²SCAN+rVV10, and partly on a structure that a learned potential relaxed, and DFT didn't."]}, "run_times": {"this_property": ["r²SCAN+rVV10 finite-difference Γ-point phonons with their ground state (12 atoms, 32 k-points): 32 s on 16 vCPUs (AMD EPYC).", "r²SCAN DFPT permittivity and Born charges with their ground state (12 atoms, 32 k-points, further k-points of its own for the field's response): 10 s on 16 vCPUs (AMD EPYC).", "Together these used 11 vCPU-minutes."]}}